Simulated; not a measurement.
{"formula": "GdCuO2", "space_group": "P6_3/mmc", "property": "effective masses", "method": {"name": "r²SCAN without spin–orbit coupling or phonons, as the bare bands' conductivity masses, averaged over each edge's carriers at 300 K", "program": "The DFT code and BoltzTraP2 26.3.1"}, "notes": ["A carrier's mass is the harmonic mean over directions.", "The distance to the next band is the least at one k-point, among the states within 0.1 eV of the edge.", "The masses are averaged over magnetic domains.", "Spin–orbit coupling on its heavy atoms can change the masses markedly.", "The moments are held in their order, which a real crystal may have lost at 300 K. Another order, even of nearly the same energy, can halve or double a heavy mass.", "The magnetic cell is 4 times as large as the crystal's primitive cell. That folds the bands, so the next band can be the same one, brought from another wavevector.", "The remaining notes are on the crystal's structure and ground state.", "r²SCAN binds monovalent Cu in oxides too weakly against divalent Cu and the metal, by about 0.1 eV for each Cu atom in our test against measurement. So it makes Cu₂O unstable against CuO and Cu, though the real one is stable.", "The gap in r²SCAN is typically 20 to 30% too narrow, by our tests.", "r²SCAN can choose the wrong magnetic order, or give one to a crystal that really has none."], "caution": "Some of these results are doubtful; see the notes after them.", "structure": {"cell": {"a": 3.612, "c": 11.331}, "sites": [["Gd", "2a", 0, 0, 0], ["Cu", "2c", "1/3", "2/3", 0.25], ["O", "4f", "1/3", "2/3", 0.0909]], "relaxed_in": "r²SCAN", "starting_structure": "a calculated one from the Open Quantum Materials Database"}, "values": {"electron_mass_mₑ": 1.1, "electron_masses_by_direction_mₑ": {"in the ab plane": 0.96, "along c": 1.5}, "electron_density_of_states_mass_mₑ": 2.3, "effective_density_of_conduction_states_at_300_K_per_cm3": 8.8e+19, "distance_to_the_next_conduction_band_of_its_spin_eV": 0.0, "hole_mass_mₑ": 5.4, "hole_masses_by_direction_mₑ": {"in the ab plane": 4.4, "along c": 9.9}, "hole_density_of_states_mass_mₑ": 14, "effective_density_of_valence_states_at_300_K_per_cm3": 1.4e+21, "distance_to_the_next_valence_band_of_its_spin_eV": 0.0}, "ground_state": {"method": "r²SCAN", "program": "dft", "energy_above_hull_meV_per_atom": 21, "magnetic_order": "antiferromagnetic"}, "notes_on_the_results": {"notes": ["Two bands of one spin meet at the valence top."], "on_the_method": {"known_error": "We have no test on magnets or on bands as narrow as its holes', whose masses depend strongly on the functional, and whose real carriers often hop as small polarons."}}, "run_times": {"this_property": ["r²SCAN single point with band energies, 9 runs (32 atoms, 144 k-points, spin-polarised): from 2.6 min (bands at 160 k-points) to 7.5 min (bands at 174 k-points) on 16 vCPUs, summing to 43 min.", "BoltzTraP2, band interpolation and Boltzmann transport (32 atoms, 56 bands, 436 irreducible k-points): 35 s on 4 vCPUs (AMD EPYC).", "Together these used 12 vCPU-hours."]}}